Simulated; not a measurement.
{"material": "amorphous Zr₀.₈Sc₀.₂O₁.₉ on Ge", "family": "amorphous insulators on silicon, germanium and other cubic channels", "design": {"channel": "Ge", "host": "Zr", "guest": "Sc", "share": 0.2, "nitrogen": 0}, "what": "one periodic stack of amorphous Zr₀.₈Sc₀.₂O₁.₉ and Ge(001), with two interfaces", "formula": "Sc8Zr32Ge88O92", "method": "A stack is periodic, with two abrupt interfaces on Ge(001), and has no native oxide, interlayer, hydrogen or fixed charge. The insulator has just enough extra anions to take the electrons of the faces' cut bonds. The insulator was melted and quenched between the faces by the learned potential PET-MAD, with every mass set to 25 u, under restraints that keep the channel whole, its back bonds free of anions, the anions apart and the film unpolarised. Then r²SCAN relaxed it for up to about eight steps at one k-point, with the channel's inner planes held, and lined up the two sides by the potentials at their atoms. The insulator's edges are medians over 6 cells of the glass alone, which PET-MAD quenched and r²SCAN relaxed. They are from PBE0 with 1/ε∞ of exact exchange, in one snapshot of PET-MAD's zero-point and 300 K vibrations. The channel's edges are HSE06's at r²SCAN's lattice, with the valence edge raised as spin–orbit coupling raises r²SCAN's. The code is our DFT code, but for the channel's lattice and spin–orbit shift and the glass's ε∞, which are VASP's.", "check_against_measurements": {"summary": "This method failed its check, against internal photoemission from one group on 12 channels and photoemission from seven groups on silicon. Between channels, a change in the insulator's conduction edge over the channel's valence edge was 0.68 eV off (root mean square), where 0.5 was allowed and predicting no change gives 0.70. A change of insulator was 0.69 eV off for electrons, against 0.64, and 0.87 for holes, against 0.92. Without silica, both were about twice as far off as predicting no change. Against internal photoemission, the conduction edges of insulators other than silica lay 0.5 eV too low on silicon, on average, and 0.5 eV too high on germanium. Barriers for holes were 0.7 eV too high on average, and Al₂O₃'s and HfO₂'s on silicon 0.9 to 2.3 eV too high. Nine of the alloy channels weren't compared, SiGe among them. The channel's gap, which the barrier for electrons subtracts, is unchecked, as are the density, the permittivity and the bonds.", "properties": {}}, "caveats": ["The potential feels no long-range field, and it sets where the ions near the interface end up, and so the interface's dipole. Melting eight pairs again in r²SCAN moved their mean barriers by up to 0.7 eV, and the standard errors leave that out.", "A stack has a gap if r²SCAN gives it over 0.3 eV at its one k-point. The others are averaged in, and the mean is unsound if they are the majority.", "By our own rule, a cell is partly crystallised if its cations' strongest Bragg peak is over half a perfect crystal's. Glassy ones have 0.15 to 0.4 of it, and some lie between.", "The hybrid's gaps of these glasses can miss those of real films by about 2 eV either way. Silica's is 9.9 eV against a measured 8.9 (Afanas'ev and Stesmans, 2000)."], "this_stack": {"electron_barrier_ev": 2.368, "hole_barrier_ev": 2.738, "r2scan_gap_at_one_k_point_ev": 0.541}, "mean_of_all_stacks": {"electron_barrier_ev": 2.372, "hole_barrier_ev": 2.735, "percent_with_a_gap": 100.0}, "partly_crystallised": false, "strongest_bragg_peak_of_the_cations": 0.221, "mean_atom_of_the_channel_faces": {"bonds_to_insulator_anions": 2.0, "bonds_to_insulator_cations": 0.062, "bonds_along_the_face": 0.0, "share_with_under_four_bonds": 0.062}, "largest_force_left_ev_angstrom": 0.03, "quench_ps": 13.8, "structure_from_learned_potential": {"lattice_angstrom": [[11.361, 0.0, 0.0], [0.0, 11.361, 0.0], [0.0, 0.0, 30.263]], "sites_fractional": [["Ge", 0.0023, 0.9672, 0.4682], ["Ge", 0.2744, 0.2779, 0.471], ["Ge", 0.0258, 0.5461, 0.473], ["Ge", 0.249, 0.7413, 0.4607], ["Ge", 0.5364, 0.0225, 0.4731], ["Ge", 0.7487, 0.2441, 0.481], ["Ge", 0.5021, 0.4724, 0.4717], ["Ge", 0.7841, 0.7646, 0.4739], ["Ge", 0.1267, 0.3858, 0.4267], ["Ge", 0.3795, 0.1243, 0.4264], ["Ge", 0.1314, 0.872, 0.4155], ["Ge", 0.3895, 0.6149, 0.4233], ["Ge", 0.6422, 0.3677, 0.4231], ["Ge", 0.8791, 0.1217, 0.4288], ["Ge", 0.6381, 0.8753, 0.4262], ["Ge", 0.8799, 0.6287, 0.4208], ["Ge", 0.0021, 0.2507, 0.3801], ["Ge", 0.2556, 0.0063, 0.3758], ["Ge", 0.0006, 0.7505, 0.3729], ["Ge", 0.2529, 0.5021, 0.3763], ["Ge", 0.5033, 0.2506, 0.3774], ["Ge", 0.7555, 0.0031, 0.3772], ["Ge", 0.5064, 0.7517, 0.3784], ["Ge", 0.7517, 0.5029, 0.3761], ["Ge", 0.125, 0.125, 0.3285], ["Ge", 0.375, 0.375, 0.3285], ["Ge", 0.125, 0.625, 0.3285], ["Ge", 0.375, 0.875, 0.3285], ["Ge", 0.625, 0.125, 0.3285], ["Ge", 0.875, 0.375, 0.3285], ["Ge", 0.625, 0.625, 0.3285], ["Ge", 0.875, 0.875, 0.3285], ["Ge", 0.0, 0.0, 0.2816], ["Ge", 0.25, 0.25, 0.2816], ["Ge", 0.0, 0.5, 0.2816], ["Ge", 0.25, 0.75, 0.2816], ["Ge", 0.5, 0.0, 0.2816], ["Ge", 0.75, 0.25, 0.2816], ["Ge", 0.5, 0.5, 0.2816], ["Ge", 0.75, 0.75, 0.2816], ["Ge", 0.125, 0.375, 0.2346], ["Ge", 0.375, 0.125, 0.2346], ["Ge", 0.125, 0.875, 0.2346], ["Ge", 0.375, 0.625, 0.2346], ["Ge", 0.625, 0.375, 0.2346], ["Ge", 0.875, 0.125, 0.2346], ["Ge", 0.625, 0.875, 0.2346], ["Ge", 0.875, 0.625, 0.2346], ["Ge", 0.0, 0.25, 0.1877], ["Ge", 0.25, 0.0, 0.1877], ["Ge", 0.0, 0.75, 0.1877], ["Ge", 0.25, 0.5, 0.1877], ["Ge", 0.5, 0.25, 0.1877], ["Ge", 0.75, 0.0, 0.1877], ["Ge", 0.5, 0.75, 0.1877], ["Ge", 0.75, 0.5, 0.1877], ["Ge", 0.125, 0.125, 0.1408], ["Ge", 0.375, 0.375, 0.1408], ["Ge", 0.125, 0.625, 0.1408], ["Ge", 0.375, 0.875, 0.1408], ["Ge", 0.625, 0.125, 0.1408], ["Ge", 0.875, 0.375, 0.1408], ["Ge", 0.625, 0.625, 0.1408], ["Ge", 0.875, 0.875, 0.1408], ["Ge", 0.0013, 0.0024, 0.0904], ["Ge", 0.2485, 0.2559, 0.0908], ["Ge", 0.0053, 0.4948, 0.0942], ["Ge", 0.2504, 0.7532, 0.0924], ["Ge", 0.5035, 0.9984, 0.0944], ["Ge", 0.7511, 0.2512, 0.0927], ["Ge", 0.5008, 0.5004, 0.0897], ["Ge", 0.7502, 0.7522, 0.0926], ["Ge", 0.1077, 0.3656, 0.0407], ["Ge", 0.3864, 0.1288, 0.0487], ["Ge", 0.1352, 0.8851, 0.0433], ["Ge", 0.3726, 0.6306, 0.0427], ["Ge", 0.6384, 0.3803, 0.0431], ["Ge", 0.8682, 0.1242, 0.0427], ["Ge", 0.6221, 0.8739, 0.045], ["Ge", 0.8848, 0.628, 0.0507], ["Ge", 0.9366, 0.2715, 0.9864], ["Ge", 0.2859, 0.9945, 0.9984], ["Ge", 0.0154, 0.742, 0.0029], ["Ge", 0.214, 0.5322, 0.9989], ["Ge", 0.5289, 0.2314, 0.0005], ["Ge", 0.7257, 0.013, 0.995], ["Ge", 0.4824, 0.7745, 0.9951], ["Ge", 0.7773, 0.5068, 0.9981], ["O", 0.086, 0.9822, 0.7612], ["Zr", 0.6979, 0.2573, 0.6378], ["Zr", 0.0093, 0.9282, 0.6398], ["O", 0.5486, 0.9932, 0.5293], ["Zr", 0.5137, 0.9934, 0.5935], ["Zr", 0.9247, 0.89, 0.9085], ["O", 0.6101, 0.6513, 0.6205], ["O", 0.0296, 0.0685, 0.5966], ["O", 0.3207, 0.7501, 0.887], ["Sc", 0.9165, 0.3619, 0.8991], ["Zr", 0.3823, 0.3964, 0.91], ["O", 0.8519, 0.8652, 0.6797], ["O", 0.7241, 0.5672, 0.9498], ["O", 0.3121, 0.8043, 0.5072], ["O", 0.2582, 0.0803, 0.9515], ["O", 0.0466, 0.7784, 0.6997], ["O", 0.8171, 0.7466, 0.874], ["O", 0.6118, 0.8783, 0.6301], ["O", 0.025, 0.299, 0.8523], ["Zr", 0.4753, 0.4993, 0.8219], ["Zr", 0.4159, 0.8356, 0.8424], ["O", 0.302, 0.508, 0.8552], ["Zr", 0.2632, 0.7389, 0.5685], ["Zr", 0.3647, 0.1933, 0.6352], ["O", 0.3805, 0.8837, 0.9768], ["O", 0.0268, 0.3972, 0.6071], ["O", 0.8315, 0.6265, 0.5959], ["O", 0.0918, 0.2699, 0.689], ["O", 0.5605, 0.1714, 0.6099], ["O", 0.4172, 0.8315, 0.5865], ["Zr", 0.6265, 0.5313, 0.6793], ["O", 0.343, 0.0663, 0.5826], ["O", 0.2717, 0.513, 0.9439], ["O", 0.644, 0.5799, 0.8285], ["Zr", 0.4659, 0.7501, 0.6429], ["O", 0.1072, 0.822, 0.5781], ["Zr", 0.2263, 0.0461, 0.8087], ["O", 0.5293, 0.886, 0.7803], ["O", 0.3836, 0.0218, 0.8418], ["O", 0.902, 0.4263, 0.9755], ["Zr", 0.1554, 0.6386, 0.6729], ["O", 0.1005, 0.0182, 0.5077], ["O", 0.6332, 0.3555, 0.6966], ["O", 0.9644, 0.0726, 0.6815], ["Sc", 0.8276, 0.0118, 0.7184], ["O", 0.453, 0.335, 0.8522], ["O", 0.7131, 0.4412, 0.6202], ["Zr", 0.9951, 0.2322, 0.6306], ["O", 0.5848, 0.7914, 0.8578], ["O", 0.3869, 0.3757, 0.4888], ["O", 0.0371, 0.6349, 0.6207], ["O", 0.2547, 0.5677, 0.5692], ["O", 0.1323, 0.6585, 0.4868], ["O", 0.0295, 0.0126, 0.9313], ["O", 0.4416, 0.6794, 0.8036], ["Zr", 0.9947, 0.3632, 0.7322], ["Zr", 0.1454, 0.1026, 0.7115], ["O", 0.0123, 0.7326, 0.787], ["O", 0.9171, 0.8023, 0.9655], ["Zr", 0.7381, 0.1273, 0.8988], ["O", 0.1891, 0.2281, 0.6095], ["O", 0.5546, 0.7403, 0.9465], ["O", 0.8457, 0.5039, 0.8697], ["Sc", 0.4179, 0.6462, 0.7374], ["O", 0.7873, 0.6273, 0.6809], ["Zr", 0.6834, 0.238, 0.747], ["O", 0.8372, 0.3415, 0.7658], ["O", 0.6236, 0.1245, 0.9728], ["O", 0.2235, 0.4755, 0.6704], ["Sc", 0.7578, 0.7759, 0.6327], ["O", 0.0945, 0.0814, 0.8495], ["O", 0.7497, 0.7065, 0.5254], ["O", 0.994, 0.5406, 0.702], ["O", 0.0469, 0.2749, 0.9444], ["Zr", 0.1948, 0.6384, 0.898], ["O", 0.8328, 0.2089, 0.6041], ["Zr", 0.9606, 0.7166, 0.5616], ["O", 0.7693, 0.9767, 0.9399], ["Zr", 0.9337, 0.1632, 0.819], ["Sc", 0.2285, 0.4204, 0.6044], ["O", 0.3863, 0.3547, 0.6184], ["Zr", 0.8921, 0.705, 0.7301], ["Zr", 0.6431, 0.6522, 0.9004], ["O", 0.8518, 0.5827, 0.7848], ["O", 0.0349, 0.1996, 0.7653], ["Zr", 0.4583, 0.985, 0.7255], ["O", 0.3048, 0.215, 0.6987], ["O", 0.5345, 0.1371, 0.7611], ["O", 0.5115, 0.5287, 0.8932], ["O", 0.8007, 0.1117, 0.7731], ["O", 0.4505, 0.8121, 0.7042], ["O", 0.2448, 0.29, 0.8911], ["O", 0.0531, 0.7597, 0.8849], ["Zr", 0.1792, 0.0973, 0.5595], ["O", 0.8824, 0.3436, 0.674], ["O", 0.282, 0.7228, 0.6388], ["Zr", 0.4699, 0.1781, 0.8233], ["O", 0.7807, 0.8209, 0.7603], ["O", 0.6118, 0.3585, 0.7941], ["O", 0.6239, 0.1501, 0.4671], ["O", 0.3975, 0.4714, 0.7604], ["O", 0.1674, 0.9848, 0.6644], ["O", 0.145, 0.4129, 0.7663], ["Zr", 0.639, 0.7485, 0.7914], ["Zr", 0.944, 0.6504, 0.8448], ["O", 0.0796, 0.5352, 0.8624], ["O", 0.2518, 0.8576, 0.8097], ["O", 0.4494, 0.0335, 0.6625], ["O", 0.5913, 0.129, 0.8666], ["O", 0.6073, 0.6291, 0.7398], ["O", 0.2909, 0.2121, 0.8023], ["O", 0.8037, 0.2714, 0.8538], ["O", 0.2432, 0.6835, 0.7315], ["O", 0.2967, 0.0123, 0.7438], ["O", 0.4605, 0.3063, 0.9572], ["O", 0.5692, 0.519, 0.52], ["O", 0.8598, 0.0366, 0.8635], ["Sc", 0.18, 0.3799, 0.8343], ["O", 0.8838, 0.851, 0.5955], ["Zr", 0.146, 0.8132, 0.7599], ["Zr", 0.9093, 0.5043, 0.6391], ["Zr", 0.7631, 0.4429, 0.8148], ["O", 0.12, 0.6482, 0.9715], ["O", 0.7163, 0.1325, 0.6915], ["O", 0.2091, 0.2387, 0.5211], ["Zr", 0.1362, 0.1466, 0.9127], ["Sc", 0.6789, 0.5698, 0.566], ["O", 0.9163, 0.8462, 0.4938], ["Sc", 0.2783, 0.3804, 0.7238], ["O", 0.9552, 0.5582, 0.5239], ["O", 0.4596, 0.5826, 0.6755], ["O", 0.8261, 0.2407, 0.9401]]}, "structure_after_r2scan": {"lattice_angstrom": [[11.361, 0.0, 0.0], [0.0, 11.361, 0.0], [0.0, 0.0, 30.263]], "sites_fractional": [["Ge", 0.9879, 0.9654, 0.4672], ["Ge", 0.2656, 0.2755, 0.4704], ["Ge", 0.016, 0.5387, 0.4719], ["Ge", 0.2383, 0.7392, 0.4624], ["Ge", 0.5282, 0.0183, 0.4756], ["Ge", 0.7408, 0.2398, 0.487], ["Ge", 0.4917, 0.4704, 0.4704], ["Ge", 0.7741, 0.7591, 0.4734], ["Ge", 0.1201, 0.3817, 0.4256], ["Ge", 0.3747, 0.1219, 0.4274], ["Ge", 0.1248, 0.8722, 0.4156], ["Ge", 0.3826, 0.6181, 0.4228], ["Ge", 0.6391, 0.3629, 0.4237], ["Ge", 0.8693, 0.1276, 0.4276], ["Ge", 0.6297, 0.8734, 0.4268], ["Ge", 0.8726, 0.6251, 0.4203], ["Ge", 0.9987, 0.2476, 0.3786], ["Ge", 0.2532, 0.004, 0.3758], ["Ge", 0.9969, 0.7466, 0.3736], ["Ge", 0.2492, 0.5, 0.3768], ["Ge", 0.5005, 0.248, 0.3783], ["Ge", 0.7519, 0.0007, 0.3781], ["Ge", 0.5035, 0.75, 0.3776], ["Ge", 0.7466, 0.4979, 0.3757], ["Ge", 0.125, 0.125, 0.3285], ["Ge", 0.375, 0.375, 0.3285], ["Ge", 0.125, 0.625, 0.3285], ["Ge", 0.375, 0.875, 0.3285], ["Ge", 0.625, 0.125, 0.3285], ["Ge", 0.875, 0.375, 0.3285], ["Ge", 0.625, 0.625, 0.3285], ["Ge", 0.875, 0.875, 0.3285], ["Ge", 0.0, 0.0, 0.2816], ["Ge", 0.25, 0.25, 0.2816], ["Ge", 0.0, 0.5, 0.2816], ["Ge", 0.25, 0.75, 0.2816], ["Ge", 0.5, 0.0, 0.2816], ["Ge", 0.75, 0.25, 0.2816], ["Ge", 0.5, 0.5, 0.2816], ["Ge", 0.75, 0.75, 0.2816], ["Ge", 0.125, 0.375, 0.2346], ["Ge", 0.375, 0.125, 0.2346], ["Ge", 0.125, 0.875, 0.2346], ["Ge", 0.375, 0.625, 0.2346], ["Ge", 0.625, 0.375, 0.2346], ["Ge", 0.875, 0.125, 0.2346], ["Ge", 0.625, 0.875, 0.2346], ["Ge", 0.875, 0.625, 0.2346], ["Ge", 0.0, 0.25, 0.1877], ["Ge", 0.25, 0.0, 0.1877], ["Ge", 0.0, 0.75, 0.1877], ["Ge", 0.25, 0.5, 0.1877], ["Ge", 0.5, 0.25, 0.1877], ["Ge", 0.75, 0.0, 0.1877], ["Ge", 0.5, 0.75, 0.1877], ["Ge", 0.75, 0.5, 0.1877], ["Ge", 0.125, 0.125, 0.1408], ["Ge", 0.375, 0.375, 0.1408], ["Ge", 0.125, 0.625, 0.1408], ["Ge", 0.375, 0.875, 0.1408], ["Ge", 0.625, 0.125, 0.1408], ["Ge", 0.875, 0.375, 0.1408], ["Ge", 0.625, 0.625, 0.1408], ["Ge", 0.875, 0.875, 0.1408], ["Ge", 0.9992, 0.0029, 0.0914], ["Ge", 0.245, 0.2571, 0.092], ["Ge", 0.0033, 0.4938, 0.0949], ["Ge", 0.2485, 0.7528, 0.0933], ["Ge", 0.5016, 0.9983, 0.095], ["Ge", 0.7477, 0.2516, 0.0937], ["Ge", 0.4979, 0.5005, 0.0911], ["Ge", 0.7484, 0.7519, 0.0939], ["Ge", 0.0981, 0.358, 0.0413], ["Ge", 0.3773, 0.1254, 0.0503], ["Ge", 0.1267, 0.8797, 0.0446], ["Ge", 0.3657, 0.625, 0.0438], ["Ge", 0.6287, 0.3753, 0.0443], ["Ge", 0.8601, 0.1206, 0.0439], ["Ge", 0.6148, 0.8666, 0.0457], ["Ge", 0.8752, 0.621, 0.0521], ["Ge", 0.9174, 0.2619, 0.9859], ["Ge", 0.2778, 0.9868, 0.0019], ["Ge", 0.0035, 0.7368, 0.006], ["Ge", 0.2024, 0.5252, 0.0035], ["Ge", 0.5154, 0.2285, 0.002], ["Ge", 0.7125, 0.0105, 0.9983], ["Ge", 0.4732, 0.7667, 0.9966], ["Ge", 0.7662, 0.4985, 0.0004], ["O", 0.0589, 0.9605, 0.762], ["Zr", 0.6726, 0.2441, 0.6396], ["Zr", 0.9749, 0.925, 0.6327], ["O", 0.5279, 0.9795, 0.5312], ["Zr", 0.4863, 0.9785, 0.5952], ["Zr", 0.9026, 0.8765, 0.9116], ["O", 0.5814, 0.6376, 0.6229], ["O", 0.0053, 0.0644, 0.5931], ["O", 0.2892, 0.7344, 0.8899], ["Sc", 0.9135, 0.3618, 0.899], ["Zr", 0.3551, 0.3815, 0.9117], ["O", 0.8277, 0.8706, 0.6754], ["O", 0.6972, 0.5569, 0.9549], ["O", 0.2888, 0.7979, 0.5114], ["O", 0.2414, 0.0682, 0.955], ["O", 0.0034, 0.7459, 0.7095], ["O", 0.7857, 0.7283, 0.8808], ["O", 0.5825, 0.8632, 0.6323], ["O", 0.0034, 0.2888, 0.848], ["Zr", 0.4479, 0.4828, 0.8217], ["Zr", 0.3845, 0.8176, 0.8451], ["O", 0.2575, 0.4928, 0.8587], ["Zr", 0.2314, 0.731, 0.5713], ["Zr", 0.3425, 0.1834, 0.6357], ["O", 0.3743, 0.8796, 0.9801], ["O", 0.9972, 0.389, 0.6091], ["O", 0.8016, 0.611, 0.5978], ["O", 0.0691, 0.2578, 0.6901], ["O", 0.5317, 0.1592, 0.6129], ["O", 0.3854, 0.8224, 0.5897], ["Zr", 0.5946, 0.516, 0.6815], ["O", 0.3182, 0.0585, 0.5829], ["O", 0.2522, 0.4975, 0.9479], ["O", 0.6174, 0.56, 0.8282], ["Zr", 0.4352, 0.7358, 0.6451], ["O", 0.0722, 0.8096, 0.5791], ["Zr", 0.1978, 0.0257, 0.8089], ["O", 0.4963, 0.8699, 0.7821], ["O", 0.3551, 0.0062, 0.8443], ["O", 0.8913, 0.4189, 0.9776], ["Zr", 0.1202, 0.6291, 0.6755], ["O", 0.0865, 0.0142, 0.5071], ["O", 0.6053, 0.3403, 0.6991], ["O", 0.9411, 0.0716, 0.6786], ["Sc", 0.8116, 0.0061, 0.7163], ["O", 0.4075, 0.3226, 0.85], ["O", 0.6851, 0.4271, 0.6218], ["Zr", 0.9695, 0.2226, 0.631], ["O", 0.5541, 0.7687, 0.8586], ["O", 0.379, 0.372, 0.4871], ["O", 0.0015, 0.6261, 0.6246], ["O", 0.2259, 0.56, 0.571], ["O", 0.1236, 0.6484, 0.4835], ["O", 0.0112, 0.9938, 0.9347], ["O", 0.4095, 0.6605, 0.805], ["Zr", 0.966, 0.3402, 0.7343], ["Zr", 0.1177, 0.0822, 0.7108], ["O", 0.9814, 0.7071, 0.7965], ["O", 0.8998, 0.792, 0.9694], ["Zr", 0.7173, 0.1215, 0.9019], ["O", 0.1637, 0.2204, 0.6102], ["O", 0.5339, 0.7279, 0.9464], ["O", 0.7985, 0.4854, 0.8761], ["Sc", 0.3815, 0.627, 0.7386], ["O", 0.7582, 0.6106, 0.6841], ["Zr", 0.6545, 0.2181, 0.7487], ["O", 0.8077, 0.3155, 0.7686], ["O", 0.6098, 0.1201, 0.9753], ["O", 0.1901, 0.4677, 0.6709], ["Sc", 0.7313, 0.7655, 0.6357], ["O", 0.0696, 0.0667, 0.851], ["O", 0.7471, 0.6932, 0.5247], ["O", 0.9641, 0.5153, 0.7047], ["O", 0.0295, 0.2576, 0.9447], ["Zr", 0.1664, 0.6173, 0.9023], ["O", 0.806, 0.1948, 0.6053], ["Zr", 0.9274, 0.6991, 0.5624], ["O", 0.7535, 0.9714, 0.9435], ["Zr", 0.9069, 0.146, 0.8201], ["Sc", 0.2011, 0.4121, 0.6058], ["O", 0.3588, 0.3477, 0.6222], ["Zr", 0.8642, 0.6603, 0.7391], ["Zr", 0.6201, 0.6315, 0.9016], ["O", 0.8384, 0.5426, 0.791], ["O", 0.0072, 0.1739, 0.7644], ["Zr", 0.4301, 0.9693, 0.7266], ["O", 0.2776, 0.1972, 0.6981], ["O", 0.5064, 0.1174, 0.7638], ["O", 0.4829, 0.5084, 0.8928], ["O", 0.7731, 0.0899, 0.7743], ["O", 0.4214, 0.7948, 0.7064], ["O", 0.2232, 0.2661, 0.8934], ["O", 0.0243, 0.7426, 0.888], ["Zr", 0.1604, 0.099, 0.5578], ["O", 0.8527, 0.3253, 0.6754], ["O", 0.2496, 0.711, 0.6414], ["Zr", 0.4436, 0.1611, 0.826], ["O", 0.7513, 0.7809, 0.7625], ["O", 0.5816, 0.3346, 0.7977], ["O", 0.625, 0.138, 0.4729], ["O", 0.3621, 0.4528, 0.7618], ["O", 0.1293, 0.9566, 0.6657], ["O", 0.118, 0.3896, 0.7667], ["Zr", 0.6019, 0.73, 0.7922], ["Zr", 0.9096, 0.6276, 0.8535], ["O", 0.0249, 0.5107, 0.8827], ["O", 0.2239, 0.8412, 0.8112], ["O", 0.4198, 0.0172, 0.6636], ["O", 0.5658, 0.1281, 0.8708], ["O", 0.5727, 0.6044, 0.7418], ["O", 0.2618, 0.1933, 0.8036], ["O", 0.7833, 0.2546, 0.8556], ["O", 0.2098, 0.6682, 0.7344], ["O", 0.2695, 0.002, 0.7445], ["O", 0.443, 0.2975, 0.9582], ["O", 0.5514, 0.5149, 0.5202], ["O", 0.8359, 0.0243, 0.8666], ["Sc", 0.1722, 0.3404, 0.8316], ["O", 0.8476, 0.8371, 0.5932], ["Zr", 0.1068, 0.7891, 0.765], ["Zr", 0.8776, 0.4899, 0.6422], ["Zr", 0.7337, 0.4149, 0.8193], ["O", 0.1091, 0.6411, 0.9761], ["O", 0.6899, 0.1194, 0.6925], ["O", 0.199, 0.2402, 0.521], ["Zr", 0.1183, 0.1256, 0.9153], ["Sc", 0.6517, 0.5546, 0.5699], ["O", 0.9015, 0.8464, 0.492], ["Sc", 0.2452, 0.3634, 0.7212], ["O", 0.9506, 0.5478, 0.5238], ["O", 0.4272, 0.5675, 0.6769], ["O", 0.8081, 0.236, 0.9414]]}, "definitions": "The barrier for holes is the channel's valence edge less the insulator's, and that for electrons is the insulator's conduction edge less the channel's. By our own rule, the glass's valence edge passes over one filled level for every 20 anions, which in oxides usually puts it 0.2 to 0.7 eV under the highest, and with nitrogen can put it further. Its conduction edge passes over up to as many empty levels that are spread over fewer than ten atoms.", "run_times": ["r²SCAN and HSE06 on the channel's crystal in our DFT code (8 atoms): 44 s on 16 vCPUs (Intel Xeon).", "melt, quench and vibrations of the glass with PET-MAD, 6 runs (87 atoms): 1,671 to 1,768 s each on 4 vCPUs (AMD EPYC).", "r²SCAN relaxation of the glass in our DFT code, 6 runs (87 atoms): 64 to 250 s each on 16 vCPUs (AMD EPYC, Intel Xeon).", "levels of the glass in our DFT code, once with HSE06 and twice with dielectric-dependent PBE0, 6 runs (87 atoms): 143 to 413 s each on 16 vCPUs (AMD EPYC).", "melt and quench of the insulator on the channel with PET-MAD, 10 runs (220 atoms): 572 to 1,287 s each on 16 vCPUs (AMD EPYC, Intel Xeon).", "r²SCAN relaxation of the stack in our DFT code, 10 runs (220 atoms): 162 to 373 s each on 16 vCPUs (AMD EPYC, Intel Xeon)."]}